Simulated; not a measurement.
{"material": "amorphous SiO₂/largely crystalline HfO₂ with an oxide layer of 50% Gd and 50% Ti", "family": "dipole layers between amorphous silica and largely crystalline hafnia", "design": {"dopant": "Gd", "codopant": "Ti", "share": 50}, "added_cations_1e14_per_cm2": {"Gd": 3.63, "Ti": 3.63}, "method": "Learned potentials made this structure. NEP89 quenched the two films, and PET-MAD relaxed them, and then, with every mass set to 25 u, melted the middle of the stack at 5000 K, held it at 3200 K for 4.5 ps, cooled it to 1400 K in 9 ps and then to 100 K, and relaxed it. r²SCAN in VASP at 420 eV (PAW, Γ point, dipole correction) then relaxed it for up to 12 steps, towards 0.12 eV/Å. Atoms tagged 0 stayed where the potentials put them, and those tagged 2 moved as one body. A threshold shift is the vacuum step of a blank, which is the same stack with a layer of HfO₂, less this stack's. The learned potential is poor for open 4f shells, so it melted Y in place of Gd, and only the DFT relaxation tells the two apart. There Gd is trivalent, with its 4f electrons held in the core, so their levels are left out of the gap. Our DFT code has no PAW file of Eu, Gd or Yb with 4f in the core, so VASP calculated these cells. The undoped ones are our DFT code's.", "check_against_measurements": "This method missed its check: for six elements, differences between mean shifts were 0.32 V off, where 0.25 was allowed and predicting no change gives 0.44. That supports a large change's direction, and not its size. The other quantities are unchecked. Measured with Gd alone, in other stacks: about −0.35 V from a cap of unknown dose, though +0.11 V without the gate's silicon overlayer (Caraveo-Frescas et al., Applied Physics Letters, 2012). Measured with Ti alone, in other stacks: about +0.25 V for 1 nm of its oxide (Maeng et al., Applied Physics Letters 96, 082905, 2010).", "limits": "There is no silicon channel, gate metal or fixed charge, and the layer was put at the interface by hand. The potentials have no explicit long-range electrostatics. PET-MAD's energies favour large dipoles more than r²SCAN's do, so it probably exaggerates differences between layers. The slab's free faces can set its gap. The melt's height is fixed by an assumed volume for each oxide, which the added thickness mostly repeats.", "note": "This is one small glass. Its step scatters from glass to glass by 0.6 to 1.2 V, depending on the layer, so only the mean of many is a prediction. A state's shares are of its weight inside VASP's PAW spheres, and another division would give other shares.", "zero_of_the_shifts": "The blank only adds HfO₂ to HfO₂, which should shift nothing, yet its vacuum step lies 0.26 ± 0.05 V from that of the stack with no layer, for an unknown cause. So the zero of these shifts is unsure by about that much, and those from the blank were mostly more negative than the measured ones.", "threshold_shift_of_all_cells_V": {"mean": -0.309, "standard_error": 0.072, "cells": 126, "mean_from_the_stack_with_no_layer": -0.04}, "r2SCAN": {"vacuum_step_hafnia_less_silica_eV": -1.444, "slab_gap_eV": 3.246, "highest_filled_state_shares": {"Si": 0.0, "O": 0.9, "Hf": 0.02, "Gd": 0.03, "Ti": 0.04}, "lowest_empty_state_shares": {"Si": 0.0, "O": 0.09, "Hf": 0.04, "Gd": 0.0, "Ti": 0.87}, "threshold_shift_V": -0.473, "largest_force_left_eV_per_angstrom": 0.375, "dopants": {"Gd": {"effective_coordination_number": 4.9, "oxygen_bond_angstrom": 2.3, "share_of_its_oxygens_on_Si": 0.22, "share_of_its_oxygens_on_Hf": 0.56}, "Ti": {"effective_coordination_number": 4.5, "oxygen_bond_angstrom": 1.904, "share_of_its_oxygens_on_Si": 0.11, "share_of_its_oxygens_on_Hf": 0.74}}, "Si_O_Si_bridges": 46, "oxygens_on_one_Si": 4, "O_O_bonds": 0}, "structure_from_the_learned_potentials": {"cell_angstrom": [10.5, 10.5, 29.0], "elements": "Si Si O O Si O Si O O O O O Si O O O Si O O O O Si O O Si O O O O O Si O O O O O O Si O O Si O O O Si O O O O O O Si O Si O O O Si O Si Si O Si Si Si Si Si O Si O Si O O O O Hf O Hf O O Hf O O Hf Hf Hf O Hf Hf O Hf O O O O O O O O Hf Hf O O O Hf Hf O Hf O O O O O Hf O O Hf Hf O O O Hf O O O O O Hf O O O Hf Hf O O O O Hf Hf Hf O O O O Gd O Gd O O O O Gd Ti O O O Ti O O Ti O O O O Gd Ti", "tags": "1110110010101001010011110011100110001110111001110010000001111010000001102221222211111211211112222121222122122211211222111121112111222122112121211111111111111111111111", "positions_angstrom": [[9.591, 8.035, 11.706], [9.854, 3.653, 11.887], [9.399, 7.565, 10.156], [8.092, 8.083, 7.832], [0.114, 2.418, 9.144], [8.25, 7.901, 12.678], [3.524, 4.917, 7.858], [3.116, 3.634, 6.913], [1.7, 9.755, 10.258], [4.098, 6.416, 5.366], [1.985, 5.244, 11.663], [0.769, 2.7, 5.937], [1.7, 6.476, 12.695], [2.774, 8.664, 6.336], [2.64, 6.227, 7.499], [7.634, 1.499, 9.804], [5.498, 5.743, 5.998], [0.126, 3.369, 10.455], [1.29, 6.825, 5.41], [4.812, 10.078, 5.93], [3.984, 8.464, 10.342], [3.353, 4.732, 10.948], [9.058, 5.035, 11.451], [3.848, 0.562, 10.892], [6.309, 0.128, 6.124], [5.06, 5.32, 7.504], [6.493, 5.982, 13.68], [4.389, 5.947, 11.242], [3.204, 4.578, 9.369], [6.863, 2.955, 7.567], [2.055, 2.389, 6.893], [5.161, 2.098, 9.323], [1.076, 1.092, 12.163], [10.346, 6.828, 7.751], [1.585, 2.335, 8.451], [8.13, 5.674, 8.845], [9.971, 9.592, 11.651], [7.353, 2.413, 11.123], [5.981, 1.876, 11.847], [6.619, 6.899, 5.942], [0.533, 0.15, 10.995], [10.31, 0.938, 9.74], [6.948, 6.435, 11.03], [3.594, 10.123, 8.365], [2.75, 7.057, 6.105], [8.648, 2.504, 12.055], [6.974, 3.867, 10.481], [5.535, 8.036, 12.43], [6.418, 1.572, 5.365], [9.166, 7.465, 5.51], [2.08, 10.377, 15.1], [3.431, 10.082, 6.759], [10.021, 4.987, 6.0], [7.791, 7.989, 6.225], [2.642, 0.963, 6.395], [6.151, 4.342, 5.391], [6.517, 0.387, 7.709], [4.213, 7.527, 11.636], [0.264, 7.162, 12.426], [3.272, 9.866, 9.936], [4.642, 1.957, 10.859], [9.66, 3.036, 7.92], [7.812, 5.24, 10.407], [9.029, 7.041, 8.671], [10.364, 6.546, 6.14], [6.956, 3.012, 5.934], [6.589, 1.735, 8.594], [8.534, 3.008, 5.538], [9.867, 3.431, 6.345], [0.121, 3.709, 13.293], [6.835, 7.05, 12.521], [7.341, 9.453, 5.672], [5.992, 7.481, 23.629], [8.385, 9.23, 21.622], [3.185, 0.48, 23.576], [5.522, 4.02, 18.265], [5.663, 2.231, 21.818], [9.802, 0.477, 22.107], [5.992, 0.481, 23.629], [3.135, 9.231, 21.62], [0.323, 7.379, 18.113], [6.764, 2.196, 17.738], [9.545, 3.929, 19.958], [8.11, 2.255, 19.543], [7.012, 5.419, 15.52], [7.136, 9.23, 23.207], [1.725, 7.536, 19.612], [5.441, 0.493, 18.241], [4.55, 7.48, 22.102], [1.708, 4.027, 19.634], [2.883, 9.223, 19.547], [3.22, 2.76, 14.576], [7.0, 5.435, 17.728], [5.663, 5.73, 21.817], [3.134, 2.232, 21.62], [0.743, 0.477, 23.632], [3.134, 5.734, 21.62], [9.335, 2.441, 17.927], [8.433, 3.981, 23.581], [8.232, 5.659, 19.473], [1.888, 5.728, 23.207], [5.992, 3.982, 23.631], [0.413, 9.229, 21.819], [9.696, 0.636, 16.201], [7.137, 5.73, 23.208], [1.888, 2.228, 23.207], [5.162, 4.356, 16.079], [7.137, 2.229, 23.208], [0.742, 3.978, 23.635], [3.183, 3.98, 23.575], [1.747, 0.462, 19.66], [4.247, 7.47, 20.016], [8.384, 2.231, 21.623], [5.694, 7.545, 17.902], [1.662, 9.393, 17.681], [3.184, 7.481, 23.578], [9.8, 7.478, 22.108], [4.551, 3.981, 22.103], [4.263, 0.514, 19.922], [6.966, 3.942, 19.742], [4.262, 2.34, 18.036], [2.988, 5.826, 19.532], [0.412, 5.728, 21.82], [0.506, 4.147, 16.269], [8.842, 5.73, 14.908], [9.502, 7.477, 19.934], [0.412, 2.229, 21.822], [2.798, 2.239, 19.483], [1.353, 2.25, 17.941], [9.737, 5.624, 18.137], [0.744, 7.478, 23.632], [1.889, 9.227, 23.206], [9.8, 3.978, 22.108], [7.015, 7.444, 19.427], [8.433, 7.481, 23.582], [8.434, 0.479, 23.58], [6.997, 0.507, 19.719], [8.156, 9.223, 19.499], [4.552, 0.482, 22.104], [0.242, 0.53, 18.068], [5.662, 9.231, 21.817], [0.253, 7.124, 16.117], [8.384, 5.732, 21.622], [4.254, 4.066, 19.935], [1.368, 1.874, 14.119], [9.549, 0.47, 19.787], [8.176, 9.264, 16.024], [4.415, 5.843, 18.014], [1.722, 5.878, 14.211], [6.868, 9.44, 17.8], [1.804, 5.719, 17.823], [5.054, 2.226, 15.283], [0.408, 3.995, 18.24], [3.81, 3.24, 11.417], [7.567, 3.348, 15.38], [6.717, 7.444, 16.149], [0.058, 5.533, 15.184], [9.484, 9.062, 17.899], [7.167, 0.647, 15.58], [8.193, 1.958, 16.304], [3.591, 7.754, 15.967], [2.888, 7.576, 12.579], [4.343, 9.142, 18.134], [4.506, 0.342, 16.333], [3.158, 5.672, 15.993], [3.076, 9.532, 16.232]]}, "structure_after_r2SCAN": {"cell_angstrom": [10.5, 10.5, 29.0], "elements": "Si Si O O Si O Si O O O O O Si O O O Si O O O O Si O O Si O O O O O Si O O O O O O Si O O Si O O O Si O O O O O O Si O Si O O O Si O Si Si O Si Si Si Si Si O Si O Si O O O O Hf O Hf O O Hf O O Hf Hf Hf O Hf Hf O Hf O O O O O O O O Hf Hf O O O Hf Hf O Hf O O O O O Hf O O Hf Hf O O O Hf O O O O O Hf O O O Hf Hf O O O O Hf Hf Hf O O O O Gd O Gd O O O O Gd Ti O O O Ti O O Ti O O O O Gd Ti", "tags": "1110110010101001010011110011100110001110111001110010000001111010000001102221222211111211211112222121222122122211211222111121112111222122112121211111111111111111111111", "positions_angstrom": [[9.557, 8.054, 11.676], [9.89, 3.709, 11.797], [9.395, 7.583, 10.141], [8.092, 8.083, 7.832], [0.113, 2.416, 9.119], [8.243, 7.834, 12.718], [3.524, 4.917, 7.858], [3.116, 3.634, 6.913], [1.686, 9.766, 10.278], [4.098, 6.416, 5.366], [1.943, 5.408, 11.452], [0.769, 2.7, 5.937], [1.707, 6.581, 12.56], [2.774, 8.664, 6.336], [2.64, 6.227, 7.499], [7.597, 1.523, 9.837], [5.498, 5.743, 5.998], [0.148, 3.411, 10.384], [1.29, 6.825, 5.41], [4.812, 10.078, 5.93], [4.062, 8.548, 10.332], [3.343, 4.796, 10.912], [9.05, 5.071, 11.387], [3.814, 0.625, 10.892], [6.309, 0.128, 6.124], [5.06, 5.32, 7.504], [6.477, 5.694, 13.355], [4.386, 5.997, 11.248], [3.25, 4.551, 9.354], [6.863, 2.955, 7.567], [2.055, 2.389, 6.893], [5.16, 2.128, 9.319], [0.99, 1.114, 12.137], [10.346, 6.828, 7.751], [1.585, 2.335, 8.451], [8.13, 5.674, 8.845], [9.874, 9.623, 11.616], [7.345, 2.469, 11.136], [5.941, 1.944, 11.886], [6.619, 6.899, 5.942], [0.484, 0.161, 10.981], [10.284, 0.946, 9.714], [6.958, 6.554, 10.89], [3.594, 10.123, 8.365], [2.75, 7.057, 6.105], [8.686, 2.564, 11.995], [6.917, 3.918, 10.515], [5.553, 8.016, 12.465], [6.418, 1.572, 5.365], [9.166, 7.465, 5.51], [2.579, 10.295, 14.584], [3.431, 10.082, 6.759], [10.021, 4.987, 6.0], [7.791, 7.989, 6.225], [2.642, 0.963, 6.395], [6.151, 4.342, 5.391], [6.517, 0.387, 7.709], [4.235, 7.59, 11.611], [0.261, 7.249, 12.396], [3.256, 9.904, 9.935], [4.603, 2.022, 10.834], [9.66, 3.036, 7.92], [7.783, 5.273, 10.383], [9.029, 7.041, 8.671], [10.364, 6.546, 6.14], [6.956, 3.012, 5.934], [6.589, 1.735, 8.594], [8.534, 3.008, 5.538], [9.867, 3.431, 6.345], [0.295, 3.812, 13.111], [6.813, 6.976, 12.446], [7.341, 9.453, 5.672], [6.238, 7.157, 22.915], [8.63, 8.906, 20.907], [3.43, 0.156, 22.862], [5.853, 3.632, 17.657], [5.909, 1.907, 21.104], [10.047, 0.153, 21.393], [6.237, 0.157, 22.915], [3.381, 8.908, 20.905], [0.616, 7.126, 17.47], [7.092, 1.801, 17.105], [9.792, 3.556, 19.267], [8.342, 1.868, 18.898], [7.321, 4.904, 15.009], [7.382, 8.906, 22.492], [1.975, 7.218, 19.033], [5.765, 0.187, 17.604], [4.796, 7.157, 21.388], [1.987, 3.775, 18.807], [3.084, 8.922, 18.883], [3.344, 2.907, 14.432], [7.537, 4.758, 17.045], [5.909, 5.406, 21.103], [3.38, 1.908, 20.906], [0.988, 0.153, 22.918], [3.38, 5.41, 20.906], [9.645, 1.985, 17.356], [8.678, 3.658, 22.867], [8.517, 5.326, 18.764], [2.133, 5.404, 22.493], [6.237, 3.658, 22.916], [0.658, 8.905, 21.105], [10.321, 0.592, 15.497], [7.383, 5.406, 22.493], [2.133, 1.904, 22.493], [5.556, 3.919, 15.526], [7.382, 1.906, 22.493], [0.988, 3.655, 22.921], [3.428, 3.656, 22.861], [1.99, 0.15, 18.992], [4.517, 7.187, 19.236], [8.63, 1.908, 20.908], [5.781, 7.34, 17.185], [1.924, 9.008, 17.025], [3.43, 7.157, 22.864], [10.046, 7.154, 21.393], [4.797, 3.658, 21.389], [4.51, 0.228, 19.26], [7.219, 3.576, 19.162], [4.576, 1.99, 17.374], [3.245, 5.539, 18.777], [0.658, 5.404, 21.106], [0.591, 3.682, 15.738], [9.046, 5.373, 14.236], [9.755, 7.172, 19.212], [0.657, 1.905, 21.108], [3.107, 1.941, 18.787], [1.692, 1.881, 17.262], [10.153, 5.288, 17.526], [0.99, 7.154, 22.918], [2.134, 8.903, 22.492], [10.046, 3.654, 21.394], [7.286, 7.012, 18.639], [8.679, 7.157, 22.868], [8.679, 0.155, 22.866], [7.24, 0.13, 19.084], [8.374, 8.849, 18.799], [4.797, 0.158, 21.39], [0.53, 0.185, 17.449], [5.908, 8.907, 21.102], [0.003, 7.012, 15.544], [8.63, 5.408, 20.908], [4.478, 3.709, 19.253], [1.417, 1.83, 14.149], [9.789, 0.141, 19.178], [8.568, 8.5, 15.306], [4.807, 5.443, 17.376], [1.856, 5.858, 14.004], [7.064, 9.054, 17.157], [2.204, 5.751, 16.975], [5.218, 1.944, 14.568], [0.51, 3.479, 17.645], [3.797, 3.31, 11.417], [7.816, 2.855, 14.682], [7.041, 6.923, 15.665], [0.19, 5.218, 14.8], [9.754, 8.877, 17.274], [7.748, 0.081, 14.96], [8.555, 1.493, 15.62], [4.208, 7.476, 15.484], [2.871, 7.706, 12.485], [4.526, 8.981, 17.469], [4.994, 0.019, 15.642], [3.604, 5.207, 15.317], [3.53, 9.26, 15.633]]}, "run_times": ["melt and quench of 2 cells with the learned potential PET-MAD, 64 runs (166 atoms): 3,699 to 5,642 s each on 4 vCPUs (AMD EPYC).", "r²SCAN relaxation in VASP, 128 runs (166 atoms): 1,316 to 18,866 s each on 16 vCPUs (AMD EPYC, Intel Xeon).", "HSE06 single point in VASP, 4 runs (166 atoms): 1,279 to 2,992 s each on 16 vCPUs (AMD EPYC, Intel Xeon)."]}